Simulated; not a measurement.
{"material": "A free film of monoclinic (P2₁/c) ZrO2 with (-111) faces, 5 layers of cations thick, at its crystal's own lattice, with 6 × (H2O taken up) on each face of the cell", "series": ["A free film of monoclinic (P2₁/c) ZrO2 with (-111) faces, 5 layers of cations thick, at its crystal's own lattice, with both faces ended alike. What changes is the ending.", "A free film of a compound in the phase monoclinic (P2₁/c) with (-111) faces, 5 layers of cations thick, at its crystal's own lattice, with 6 × (H2O taken up) on each face of the cell. What changes is the compound.", "A free film of monoclinic (P2₁/c) ZrO2 with (-111) faces, 5 layers of cations thick, at its crystal's own lattice, with n × (H2O taken up) on each face of the cell. What changes is the number n.", "A free film of ZrO2 with faces that come from the fluorite cube's {111}, 5 layers of cations thick, at its crystal's own lattice, with 6 × (H2O taken up) on each face of the cell. What changes is the phase and its face."], "method": "Plane-wave PAW DFT in VASP 6.6.1, with static nuclei and a 600 eV cutoff, on a neutral periodic film of Zr20O52H24 with 14 Å of vacuum and a dipole correction. It was cut from the crystal's r²SCAN+rVV10 structure (indexed on a cell of 5.130, 5.234 and 5.291 Å at 90.0°, 99.1° and 90.0°), with a face of 6.760 × 7.328 Å at 63.6°. Energies are on a 1×2 k-mesh that is shifted off Γ. Levels are on a 2×2 one with Γ, which can miss a band's edge, and so are HSE06's energies, as differences from r²SCAN+rVV10's. One-shot HSE06 is HSE06's energy and levels on r²SCAN+rVV10's orbitals, without self-consistency. There is no vibrational energy, substrate or electrode. The learned potential PET-MAD, with an electrostatic term of ours, relaxed 956 arrangements of a face on 1 cut of the crystal, with the inside held, and then 48 whole films. It also relaxed 8 starts made from the forms that like films take at another thickness or strain, in a smaller cell or in a like compound. This film comes from such a start. With steps from PET-MAD, r²SCAN+rVV10 relaxed 7 structures, and this is the lowest that keeps the phase. The others ended +0.04, +0.19, +0.21, +0.23, +0.27 and +0.28 eV from it. No larger cell was searched, and no other phase unless this film or a like one fell into it. Every atom was free, with no symmetry. The other functionals' values are single points on that structure and on its crystal's. By our own marks, a film keeps its phase if at most a twentieth of its middle layers' bonds break, as few are new, and as vectors they lie within 0.42 Å of the crystal's on average. A bond that moves by over 1.2 Å counts as broken.", "known_errors": ["r²SCAN+rVV10's adsorption energies of water, with no vibrations, against 10 heats measured on oxides' powders: 39% off on average (our mark is 25%), and 10 are too large in size; the changes between them are 59% off (mark 50%), and 26 of 33 go the right way. This missed our marks.", "r²SCAN+rVV10's adsorption energies of water and ammonia, with no vibrations, against 6 from thermal desorption off single faces of TiO2 and MgO: 24% off on average (our mark is 25%), and 5 are too large in size; the changes between them are 40% off (mark 50%), and 6 of 6 go the right way. This met our marks.", "r²SCAN+rVV10's surface energies with water, against 7 measured on powders: 62% off on average (our mark is 25%), and 0 are too large in size; the changes between them are 92% off (mark 50%), and 13 of 17 go the right way. This missed our marks.", "The crystals' ionisation energies in HSE06, one-shot or self-consistent, against 9 from photoemission on oxides and GaN: 7% off on average (our mark is 10%), and 3 are too large in size; the changes between them are 71% off (mark 50%), and 24 of 27 go the right way. This missed our marks.", "A search with twice the effort, from another seed, found a lower form, by over 0.02 J/m², in 3 of 34 films with an ending or moved ions that keep their phase. The largest gain was 0.09 J/m², or 8% of their mean surface energy.", "The records give the forms so found, but a film with no such start may have missed as much.", "With hydrogen on the faces, the levels depend on which of several nearly tied arrangements is lowest. In 33 of our first 94 watered films with several forms, those within 0.1 eV of each other differed by over 0.5 eV in the vacuum's step, and by up to 1.9 eV, or 30% of an ionisation energy.", "In PBEsol, Quantum ESPRESSO's energies for each area differ from VASP's by 1.1% on average, in 82 of our bare films.", "On average over the 319 of our bare ZrO2 films that had both, one-shot HSE06 differs from self-consistent HSE06 by 0.2% in the energy for each area, +0.05 eV (+0.6%) in the ionisation energy and +0.12 eV (+2.4%) in the gap."], "doubts": ["Some of these results are doubtful; see the notes after them."], "thickness_at_the_crystal's_density_nm": 1.58, "r²SCAN+rVV10_phase": "Of the 50 bonds that its middle has as cut, it has broken 0, and it has made 0 new. As vectors they lie 0.03 Å from the crystal's. The coordination there is 6.7. So it keeps its phase.", "energies": {"about": "The film's energy over that of its crystal and the gases, for the area of its two faces, so it's their mean. The cell takes up 12 H2O, as free molecules at 0 K.", "surface_energy_J_per_m2": {"r²SCAN+rVV10": -0.954, "r²SCAN": -0.896, "PBEsol": -1.019, "LDA": -1.568, "one-shot HSE06": -0.674}, "the_compound's_usual_phase": "monoclinic (P2₁/c)", "the_film's_energy_over_that_phase's_crystal_and_the_gases_meV_per_cation": {"r²SCAN+rVV10": -264.3, "r²SCAN": -248.2, "PBEsol": -282.4, "LDA": -434.4, "one-shot HSE06": -186.6}, "coverage": "13.52 × (H2O taken up) per nm²", "energy_of_the_change_from_the_bare_film_eV": {"for": "each (H2O taken up)", "r²SCAN+rVV10": -1.07, "r²SCAN": -0.94, "PBEsol": -0.97, "LDA": -1.321, "one-shot HSE06": -0.793, "methods_agree_on_the_sign": "yes"}}, "r²SCAN+rVV10_stress": {"about": "The film's stress beyond its crystal's, as the mean of its two faces. It's positive where a face would shrink, and x is along the cell's first axis.", "surface_stress_N_per_m": {"xx": 1.64, "yy": 1.08, "xy": 0.27}}, "levels_eV": {"the_top's_vacuum_over_the_bottom's": {"r²SCAN+rVV10": 0.0, "r²SCAN": 0.0, "PBEsol": 0.0, "LDA": 0.0}, "about_the_edges": "Against the vacuum beside each face. The film's own edges are its last filled and first empty levels, wherever in the film they lie. The crystal's edges are those of the bulk, placed by the mean potential at the middle layers' cations, so they leave out surface states and confinement.", "the_film's_own_edges": {"r²SCAN+rVV10": {"top": {"ionisation_energy": 5.62, "electron_affinity": 1.41}, "bottom": {"ionisation_energy": 5.62, "electron_affinity": 1.4}, "gap": 4.21}, "one-shot HSE06": {"top": {"ionisation_energy": 6.35, "electron_affinity": 0.97}, "bottom": {"ionisation_energy": 6.35, "electron_affinity": 0.96}, "gap": 5.38}}, "the_crystal's_edges": {"r²SCAN+rVV10": {"top": {"ionisation_energy": 5.63, "electron_affinity": 1.48}, "bottom": {"ionisation_energy": 5.63, "electron_affinity": 1.48}, "gap": 4.15}, "one-shot HSE06": {"top": {"ionisation_energy": 6.36, "electron_affinity": 1.05}, "bottom": {"ionisation_energy": 6.36, "electron_affinity": 1.05}, "gap": 5.31}}, "change_in_the_crystal's_ionisation_energy_from_the_bare_film_as_the_faces'_mean": {"r²SCAN+rVV10": -1.53, "one-shot HSE06": -1.53, "methods_agree_on_the_sign": "yes"}}, "r²SCAN+rVV10_structure": {"about": "Coordinations are Hoppe's effective ones, with their weighted bond lengths. An anion's charge is Bader's, with its hydrogens'. A face's anions are those down to 1.2 Å under its outer layer of cations.", "space_group_within_0.05_A": "P-1", "its_cut_leaves_two_like_faces": true, "the_crystal": {"coordination": 6.7, "bond_A": 2.143, "bader_charge_e": 2.68, "anions": ["4 O on 3 cations at 2.10 Å, -1.31 e", "4 O on 4 cations at 2.21 Å, -1.36 e"]}, "layers_of_cations_from_the_top": {"coordination": [6.8, 6.7, 6.7, 6.7, 6.8], "bond_A": [2.153, 2.141, 2.143, 2.141, 2.153], "bader_charge_e": [2.68, 2.67, 2.68, 2.67, 2.68]}, "spacings_between_them_A": [3.16, 3.169, 3.169, 3.16], "their_changes_from_the_crystal's_percent": [0.0, 0.3, 0.3, 0.0], "each_face's_anions_and_any_foreign_ones_inside": {"top": ["4 O on 3 cations at 2.13 Å, -1.32 e", "2 O on 4 cations at 2.19 Å, -1.36 e", "1 OH on 1 cation at 2.22 Å, -0.71 e", "1 OH on 2 cations at 2.22 Å, -0.70 e", "3 OH2 on 0 cations, -0.01 e", "2 OH2 on 1 cation at 2.30 Å, +0.00 e"], "bottom": ["4 O on 3 cations at 2.13 Å, -1.32 e", "2 O on 4 cations at 2.19 Å, -1.36 e", "1 OH on 1 cation at 2.22 Å, -0.71 e", "1 OH on 2 cations at 2.22 Å, -0.70 e", "3 OH2 on 0 cations, -0.01 e", "2 OH2 on 1 cation at 2.30 Å, +0.00 e"]}, "cell_A": [[6.76, 0.0, 0.0], [3.255, 6.566, 0.0], [0.0, 0.0, 36.9]], "fractional_positions": {"H": "0.1436 0.2364 0.8098; 0.9528 0.0530 0.7817; 0.9813 0.3378 0.7778; 0.9466 0.8644 0.7616; 0.5981 0.1310 0.7568; 0.3447 0.1770 0.7533; 0.8793 0.5877 0.7453; 0.5198 0.7277 0.7429; 0.1993 0.5401 0.7422; 0.7834 0.4315 0.7346; 0.2729 0.7707 0.7331; 0.8569 0.1258 0.7259; 0.8597 0.7677 0.2743; 0.4441 0.1225 0.2671; 0.9335 0.4620 0.2656; 0.5175 0.3533 0.2579; 0.1973 0.1654 0.2573; 0.8377 0.3057 0.2548; 0.3719 0.7165 0.2468; 0.1185 0.7626 0.2433; 0.7700 0.0291 0.2385; 0.7360 0.5554 0.2224; 0.7639 0.8403 0.2184; 0.5746 0.6562 0.1902", "O": "0.1063 0.2093 0.7859; 0.8536 0.9993 0.7728; 0.7795 0.5295 0.7535; 0.4593 0.2086 0.7431; 0.0813 0.6699 0.7350; 0.3882 0.8172 0.7287; 0.7929 0.2326 0.7077; 0.1529 0.3459 0.6910; 0.6983 0.8764 0.6879; 0.3994 0.5210 0.6778; 0.1172 0.8992 0.6701; 0.7948 0.5400 0.6534; 0.3552 0.0655 0.6465; 0.7110 0.1903 0.6385; 0.0904 0.6054 0.6202; 0.4515 0.7217 0.6099; 0.0107 0.2432 0.6035; 0.6923 0.8916 0.5906; 0.4145 0.2680 0.5803; 0.0980 0.9147 0.5678; 0.6566 0.4388 0.5627; 0.0161 0.5589 0.5523; 0.3980 0.9647 0.5335; 0.7540 0.0893 0.5236; 0.3141 0.6114 0.5183; 0.9966 0.2592 0.5059; 0.7199 0.6342 0.4942; 0.4023 0.2820 0.4818; 0.9622 0.8042 0.4766; 0.3182 0.9289 0.4667; 0.7001 0.3346 0.4478; 0.0596 0.4547 0.4374; 0.6182 0.9788 0.4323; 0.3017 0.6256 0.4199; 0.0239 0.0020 0.4096; 0.7055 0.6503 0.3966; 0.2647 0.1719 0.3903; 0.6258 0.2883 0.3799; 0.0054 0.7031 0.3616; 0.3612 0.8280 0.3536; 0.9216 0.3537 0.3467; 0.5993 0.9944 0.3300; 0.3170 0.3726 0.3223; 0.0182 0.0172 0.3122; 0.5635 0.5477 0.3091; 0.9236 0.6610 0.2924; 0.3287 0.0760 0.2715; 0.6354 0.2235 0.2651; 0.2573 0.6851 0.2570; 0.9376 0.3638 0.2467; 0.8631 0.8941 0.2274; 0.6110 0.6837 0.2141", "Zr": "0.5033 0.2102 0.6813; 0.0292 0.6585 0.6758; 0.4750 0.7608 0.6683; 0.0020 0.2059 0.6610; 0.8133 0.5821 0.5954; 0.3379 0.0280 0.5874; 0.7693 0.1317 0.5840; 0.2949 0.5786 0.5770; 0.1145 0.9484 0.5095; 0.6402 0.3965 0.5023; 0.0763 0.4969 0.4978; 0.6015 0.9452 0.4907; 0.4213 0.3151 0.4231; 0.9468 0.7618 0.4161; 0.3782 0.8657 0.4128; 0.9028 0.3116 0.4047; 0.7143 0.6877 0.3392; 0.2416 0.1327 0.3318; 0.6874 0.2351 0.3243; 0.2131 0.6833 0.3189"}}, "notes_on_the_results": {"doubts": ["Some of its molecules are on no cation, and can turn at little cost, so its levels and the vacuum's step are those of just one of many nearly tied arrangements."]}, "run_times": ["a crystal's r²SCAN+rVV10 relaxation in VASP, with steps from PET-MAD (12 atoms): 274 s on 16 vCPUs (AMD EPYC).", "a search of the faces with the learned potential PET-MAD, 5 runs (60 to 96 atoms): 151 to 1,409 s each on 16 vCPUs (AMD EPYC, Intel Xeon).", "a film's r²SCAN+rVV10 relaxation in VASP, with steps from PET-MAD (60 atoms): 602 s on 16 vCPUs (AMD EPYC).", "a film's r²SCAN+rVV10 relaxation in VASP, with steps from PET-MAD, 7 runs (96 atoms): 494 to 1,230 s each on 32 vCPUs (AMD EPYC, Intel Xeon).", "relaxations with the learned potential PET-MAD, 3 runs (60 to 96 atoms): 57 to 103 s each on 8 vCPUs (AMD EPYC, Intel Xeon).", "a film's single points in VASP, in r²SCAN+rVV10, r²SCAN, PBEsol and the LDA, with Bader's charges by critic2 (96 atoms): 1,150 s on 32 vCPUs (Intel Xeon).", "a film's one-shot HSE06 single point in VASP, after one in r²SCAN+rVV10 (96 atoms): 1,455 s on 32 vCPUs (Intel Xeon).", "a crystal's single points in VASP, in r²SCAN+rVV10, r²SCAN, PBEsol and the LDA, with Bader's charges by critic2 (12 atoms): 253 s on 8 vCPUs (AMD EPYC).", "a crystal's one-shot HSE06 single point in VASP, after one in r²SCAN+rVV10, 2 runs (12 atoms): 197 to 276 s each on 8 vCPUs (AMD EPYC).", "a crystal's single points in VASP, in r²SCAN+rVV10, r²SCAN, PBEsol and the LDA, with Bader's charges by critic2 (12 atoms): 179 s on 16 vCPUs (AMD EPYC).", "a film's single points in VASP, in r²SCAN+rVV10, r²SCAN, PBEsol and the LDA, with Bader's charges by critic2 (60 atoms): 1,135 s on 16 vCPUs (AMD EPYC).", "a film's one-shot HSE06 single point in VASP, after one in r²SCAN+rVV10 (60 atoms): 1,290 s on 16 vCPUs (AMD EPYC).", "a molecule's r²SCAN+rVV10 relaxation in VASP, and its single points in the other functionals (3 atoms): 457 s on 16 vCPUs (AMD EPYC)."]}